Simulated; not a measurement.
{"formula": "LuNi0.5Rh0.5O3", "space_group": "Pnma", "property": "random alloy", "of": {"alloy": "LuNi1-xRhxO3", "x": 0.5}, "method": {"name": "r²SCAN+U (U = 2.4 eV on Ni) on a special quasirandom cell of 80 atoms, at 0 K and without the entropy of mixing", "program": "The DFT code, and icet 4.0 for the arrangement", "known_error": "We have no test on such alloys, and in our tests on eight alloys of two metals, the mixing energy missed the measured or fitted one by 17 meV per atom on average, and by 48 in Cu–Au."}, "notes": ["r²SCAN+U can choose the wrong magnetic order for an end member, or give one to a crystal that really has none.", "Spin–orbit coupling is left out, though it is strong on Rh, and can change or remove the moments, and with them the order and any gap.", "The distances are means over each shared site's 6 nearest atoms.", "The formation energy is relative to hcp Lu (ferromagnetic in r²SCAN, unlike the real metal; the moments lower that metal by about 25 meV per Lu atom), fcc Rh, Ni's fitted energy and O₂'s fitted energy."], "caution": "Some of these results are doubtful; see the notes after them.", "structure": {"cell": {"a": 5.612, "b": 7.468, "c": 5.169}, "sites": [["Lu", "4c", 0.0808, 0.25, 0.4745], [{"Ni": 0.5, "Rh": 0.5}, "4a", 0, 0, 0], ["O", "4c", 0.4511, 0.25, 0.6289], ["O", "8d", 0.1902, 0.5625, 0.6822]], "relaxed_in": "r²SCAN+U", "starting_structure": "one between the relaxed LuNiO3 and LuRhO3, both begun in the structure of LuNiO3, which is a measured one from the Crystallography Open Database"}, "values": {"mixing_energy_meV_per_atom": -12.8, "interaction_parameter_eV_per_shared_site": -0.256, "formation_energy_eV_per_atom": -2.502, "net_spin_moment_μB_per_atom": 0.1, "mean_sizes_of_spin_moments_in_atomic_spheres_μB": {"Rh": 0.29, "Ni": 1.48}, "density_g_per_cm3": 9.31, "volume_Å3_per_atom": 10.83, "volume_above_vegards_law_percent": 1.6, "mean_nearest_neighbour_distances_Å": {"Ni–O": 2.02, "Rh–O": 2.01}}, "ground_state": {"method": "r²SCAN+U", "program": "dft", "energy_above_hull_meV_per_atom": 42}, "notes_on_the_results": {"notes": ["The cell has no gap in r²SCAN+U, so HSE06 wasn't run.", "By a learned potential, LuRhO3 would distort in this structure and gain 1 meV per atom. Its energy and volume leave that out, while the alloy's cell was free to distort, so the mixing energy may be too low, and the departure from Vegard's law may be the distortion's.", "Among measured and predicted phases the hull is of Lu2Rh2O7 (Fd-3m), Lu2O3 (Ia-3) and NiO (Fm-3m), and lies 55 meV per atom below the end members in this structure, from which the mixing energy is taken.", "The mixing energy takes the end members on the cell's own k-points, and would be −12.8 meV per atom with them on their usual meshes. In our tests on small cells of metals, the k-points left errors of up to 4 meV per atom in the mixing energy.", "The cell's spins were started in the ferromagnetic order that was found for LuNiO3, with its ions' orbitals filled as in the end members. No other start was tried, so a lower state may exist, and a real alloy's spins may be disordered. The mixing energy is taken from each end member's own lowest state, which for LuRhO3 has no moments.", "Of its spins, 8 of the 8 on Rh ended against the net moment, and none had turned over.", "The cell comes out as a metal with its U, which suits insulators: a U favours moments, and an order of charges or orbitals that would open a gap can be missed.", "The structure is the supercell's average, in LuNiO3's symmetry, and the atoms lie up to 0.25 Å from its sites. A learned potential took the relaxation's first steps, and DFT finished it.", "Another structure of this formula, one built by analogy with a form of La₂NiRhO₆, in space group P2_1/c, lies 14 meV per atom below the crystal. That structure has a formation energy of −2.516 eV per atom and 10.9 Å³ per atom, and is listed with 20 atoms in its primitive cell. On its own mesh of k-points, that structure's gap is zero in r²SCAN+U (a full calculation may find another magnetic order, and a gap that differs by about 1 eV)."]}, "run_times": {"this_property": ["r²SCAN+U single point, 21 runs (20 atoms): from 13 s (24 k-points, spin-polarised, light settings) to 46 s (48 k-points, spin-polarised) on 4 vCPUs (AMD EPYC), summing to 10 min.", "r²SCAN+U single point, 22 runs (spin-polarised): from 13 s (20 atoms, 96 k-points, light settings) to 87 s (40 atoms, 96 k-points) on 16 vCPUs (AMD EPYC), summing to 14 min.", "r²SCAN+U search for the lowest filling of the orbitals, 4 runs (20 atoms, 12 k-points, spin-polarised, light settings): 22 to 46 s each on 4 vCPUs (AMD EPYC), summing to 2.5 min.", "r²SCAN+U relaxation, 8 runs (spin-polarised): from 15 s (20 atoms, 54 k-points, 6 steps) to 3.6 min (40 atoms, 48 k-points, 12 steps) on 16 vCPUs (AMD EPYC), summing to 9.7 min.", "r²SCAN+U single point, 5 runs (spin-polarised, light settings): from 31 s (20 atoms, 96 k-points) to 2.2 min (40 atoms, 48 k-points) on 16 vCPUs (AMD EPYC), summing to 6.0 min.", "r²SCAN+U single point with band energies, 3 runs (20 atoms, 192 k-points, spin-polarised): from 26 s (bands at 15 k-points) to 43 s (bands at 201 k-points) on 16 vCPUs (AMD EPYC), summing to 1.8 min.", "The learned potential PET-MAD, first guess at the structure, which DFT may not use (20 atoms): 26 s on 4 vCPUs (Intel Xeon).", "r²SCAN single point, 2 runs (20 atoms, 48 k-points, spin-polarised): 32 to 36 s each on 4 vCPUs (AMD EPYC).", "r²SCAN single point (20 atoms, 500 k-points): 36 s on 16 vCPUs (Intel Xeon).", "r²SCAN relaxation, 3 runs (20 atoms): from 6 s (36 k-points, 5 steps) to 14 s (180 k-points, 2 steps) on 16 vCPUs (AMD EPYC), summing to 33 s.", "r²SCAN single point with band energies, 2 runs (20 atoms, 180 k-points): 17 s (bands at 53 k-points) and 22 s (bands at 113 k-points) on 16 vCPUs (AMD EPYC).", "The learned potential PET-OMat, relaxations of the shaken end members, with the choice of their supercell (80 atoms): 41 s on 4 vCPUs (Intel Xeon).", "icet and the learned potential PET-OMat, search for a special quasirandom structure, and its relaxation to start DFT from (80 atoms): 49 s on 4 vCPUs (AMD EPYC).", "r²SCAN+U relaxation (80 atoms, 3×3×3 k-mesh, spin-polarised, 7 steps): 8.2 min on 16 vCPUs (AMD EPYC).", "r²SCAN+U single point, 3 runs (spin-polarised): from 54 s (20 atoms, 500 k-points) to 16 min (80 atoms, 5×5×5 k-mesh) on 16 vCPUs (AMD EPYC), summing to 24 min.", "Together these used 19 vCPU-hours.", "Its runs, timed or not, include those on its pure end members."]}}